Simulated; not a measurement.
{"formula": "CuScSnS4", "space_group": "Imma", "property": "orbital make-up of the electronic states", "method": {"name": "r²SCAN, with Löwdin's projections of the states", "program": "our DFT code", "known_error": "In our tests on 61 crystals, our DFT code and VASP agreed within 0.05 eV on a centre and 1 point on a share nine times in ten, but another choice of orbitals often changes a share by 10 to 60% of itself, and typically moves a centre by 0.1 eV, or by 0.3 for an early metal's d and 0.7 for a metal's p."}, "notes": ["Our DFT code projects the states on free atoms' orbitals, made orthogonal by Löwdin's method, and our own script averages over energy, so counts and shares are approximate.", "A shell's centre is the mean energy of the middle 80% of its filled states, over all its element's atoms, and its marks are the means around their 10% and 90% points. Its count includes its share of the bonds, so a formally empty shell has one too.", "Energies are from the valence-band top, and states are counted down to −12 eV, or −17 for Sc 3d, Sn 5s, Sn 5p and S 3p. A shell may have gaps between its marks, so its centre is a mean and needn't be a level. Weight in a distant band can pull a mark far out, and the centre too.", "The shares of the highest filled and the lowest empty state are means over any states that are degenerate with them. Those within 0.3 eV can differ, since a flatter band nearby can outweigh that state.", "The rest of the states lies in shells that aren't named, such as most elements' outer s, or in no orbital, as between the atoms. Most metals' empty p shells aren't projected on, so their neighbours' counts and shares take in part of that weight.", "The d shell of Sc is wide enough to take in part of the neighbours' states, so its weight in the filled states can be too high.", "These states are calculated without spin–orbit coupling, which would split Sn 5p.", "The remaining notes are on the crystal's structure and ground state.", "r²SCAN puts Cu's and Ag's filled d levels too high, so such a compound's gap is typically 0.6 to 1.1 eV too narrow, and can close."], "structure": {"cell": {"a": 7.334, "b": 7.448, "c": 10.45}, "sites": [["Cu", "4e", 0, 0.25, 0.6342], ["Sc", "4c", 0.25, 0.25, 0.25], ["Sn", "4a", 0, 0, 0], ["S", "8h", 0, 0.0084, 0.2461], ["S", "8i", 0.2463, 0.25, 0.0006]], "relaxed_in": "r²SCAN", "starting_structure": "a calculated one from the Alexandria database"}, "values": {"filled_shells": {"Cu 3d": {"electrons_per_atom": 9.7, "centre_eV": -1.53, "lower_mark_eV": -3.4, "upper_mark_eV": -0.5}, "Sc 3d": {"electrons_per_atom": 1.6, "centre_eV": null, "lower_mark_eV": null, "upper_mark_eV": -0.9}, "Sn 5s": {"electrons_per_atom": 1.2, "centre_eV": -8.41, "lower_mark_eV": -14.1, "upper_mark_eV": -4.4}, "Sn 5p": {"electrons_per_atom": 1.9, "centre_eV": null, "lower_mark_eV": null, "upper_mark_eV": -2.6}, "S 3p": {"electrons_per_atom": 4.8, "centre_eV": -3.12, "lower_mark_eV": -5.4, "upper_mark_eV": -1.0}}, "shares_within_0.3_eV_of_the_valence_band_top_percent": {"S 3p": 50, "Cu 3d": 44, "Sc 3d": 2, "the rest": 3}, "shares_within_0.3_eV_of_the_conduction_band_bottom_percent": {"S 3p": 31, "Sn 5s": 26, "Sc 3d": 21, "Cu 3d": 13, "the rest": 8}, "shares_of_the_highest_filled_state_percent": {"S 3p": 58, "Cu 3d": 40, "the rest": 3}, "shares_of_the_lowest_empty_state_percent": {"Sn 5s": 28, "Sc 3d": 26, "S 3p": 22, "Cu 3d": 13, "the rest": 11}}, "ground_state": {"method": "r²SCAN", "program": "our DFT code", "energy_above_hull_meV_per_atom": 3, "magnetic_order": "none"}, "notes_on_the_results": {"notes": ["Part of Sc 3d lies far down, among the s bands, which pull its lower mark down to −10.3 eV, and can pull its centre too, which comes out at −3.34 eV, so neither is given as a value.", "Part of Sn 5p lies far down, among the s bands, which pull its lower mark down to −13.4 eV, and can pull its centre too, which comes out at −6.65 eV, so neither is given as a value."]}, "run_times": {"this_property": ["Our DFT code, r²SCAN single point with density of states (14 atoms, 6×6×6 k-mesh, 11×11×11 k-mesh for the density of states): 36 s on 16 vCPUs (AMD EPYC)."]}}